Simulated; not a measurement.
{"formula": "Sr2YTaO6", "space_group": "P2_1/c", "property": "relaxed structure and ground state", "method": {"name": "r²SCAN0", "program": "dft", "in_general": "The crystal is relaxed with density functional theory in a plane-wave PAW code, using r²SCAN0, a hybrid of r²SCAN with a quarter of exact exchange, with spin. DFT starts from a learned potential's guess (PET-MAD or PET-OMat) where that lies near the starting structure, and from the starting structure too where the guess goes far. A few collinear magnetic orders are tried wherever a moment survives, and the relaxation keeps the starting symmetry unless such an order lowers it. All this is at 0 K, for perfectly ordered crystals, without zero-point energy, spin–orbit coupling, a Hubbard U or long-range dispersion forces. Here r²SCAN relaxes each crystal first and searches its magnetic orders. r²SCAN0 then relaxes it again on a coarser k-mesh, and its energy is corrected to the usual mesh by the change that r²SCAN shows between the two. In HSE06, where we tested it, that leaves an error of about 2 meV per atom in an insulator, and up to 20 in a metal. Where both functionals give a crystal no moments and a gap of over 0.15 eV, and r²SCAN shows that the coarser mesh displaces its structure, that is corrected in the same way."}, "structure": {"cell": {"a": 5.783, "b": 5.855, "c": 10.027, "beta": 125.03}, "sites": [["Sr", "4e", 0.2577, 0.0357, 0.7496], ["Y", "2a", 0, 0, 0], ["Ta", "2d", 0.5, 0, 0.5], ["O", "4e", 0.1861, 0.0236, 0.2657], ["O", "4e", 0.2673, 0.6971, 0.0403], ["O", "4e", 0.3497, 0.2263, 0.0441]], "relaxed_in": "r²SCAN0", "starting_structure": "a measured one from the Crystallography Open Database", "before_relaxation": {"space_group": "P2_1/c", "cell": {"a": 5.812, "b": 5.859, "c": 10.075, "beta": 125.08}, "sites": [["Sr", "4e", 0.2557, 0.0295, 0.7497], ["Y", "2a", 0, 0, 0], ["Ta", "2d", 0.5, 0, 0.5], ["O", "4e", 0.1883, 0.0196, 0.2635], ["O", "4e", 0.2658, 0.6984, 0.0384], ["O", "4e", 0.3441, 0.2259, 0.041]]}}, "values": {"volume_Å3_per_atom": 13.9, "density_g_per_cm3": 6.46, "formation_energy_eV_per_atom": -3.499, "band_gap_eV": 6.66, "least_direct_gap_eV": 6.7, "magnetic_order": "none"}, "measured": ["Measured at 293 K: a = 5.812 Å, b = 5.859 Å, c = 10.075 Å and β = 125.08° (Howard et al., Acta Crystallographica B, 2005; COD 2100266). The relaxed volume is 1.0% smaller. In the measured cell, the relaxed fractional coordinates put every atom within 0.04 Å of its measured place."], "notes_on_the_results": {"notes": ["Relaxed Sr₂YTaO₆: space group P2_1/c, 20 atoms in the primitive cell, 13.90 Å³ per atom, 6.46 g/cm³", "Neighbours: Sr has 8 O at 2.50 to 2.91 Å [2 more O at 3.32 to 3.33 Å]. Y has 6 O (4 at 2.23 and 2 at 2.24 Å) [YO₆ octahedron]. Ta has 6 O (4 at 1.98 and 2 at 1.99 Å) [TaO₆ octahedron]. O1 has 1 Ta at 1.98 Å, 1 Y at 2.23 Å and 2 Sr at 2.50 and 2.63 Å. O2 has 1 Ta at 1.98 Å, 1 Y at 2.23 Å and 3 Sr (1 at 2.53, 1 at 2.79 and 1 at 2.90 Å). O3 has 1 Ta at 1.99 Å, 1 Y at 2.24 Å and 3 Sr (1 at 2.53, 1 at 2.78 and 1 at 2.91 Å). The shortest Sr–Y distance is 3.41 Å and Sr–Ta 3.41 Å.", "Formation energy: −3.499 eV per atom, from fcc Sr (space group Fm-3m, ferromagnetic in the lowest state that our search found in r²SCAN0, unlike the real metal), hcp Y (space group P6_3/mmc, antiferromagnetic in the lowest state that our search found in r²SCAN0, unlike the real metal), bcc Ta (space group Im-3m) and O₂ molecules.", "Magnetism: no moments.", "r²SCAN had relaxed the crystal to 14.09 Å³ per atom.", "Band gap (r²SCAN0): 6.66 eV, indirect, from a point near k = (0.16, 0, 0) to Γ. At their nearest, the two edges' k-points lie 0.22 Å⁻¹ apart. The least direct gap is 6.70 eV, at Γ. On this structure r²SCAN's gap is 4.48 eV, and its least direct gap is 4.51 eV. Here k is in the reciprocal axes of the conventional cell."]}, "run_times": {"this_calculation": ["r²SCAN single point, 2 runs (20 atoms): 8 s (12 k-points) and 23 s (36 k-points, spin-polarised) on 4 vCPUs (Intel Xeon).", "r²SCAN single point, 2 runs (20 atoms, 150 k-points): 7 to 8 s each on 16 vCPUs (AMD EPYC).", "r²SCAN relaxation (20 atoms, 36 k-points, 4 steps): 6 s on 16 vCPUs (AMD EPYC).", "r²SCAN0 relaxation (20 atoms, 12 k-points, 5 steps): 25 s on 16 vCPUs (AMD EPYC).", "r²SCAN single point with band energies, 2 runs (20 atoms, 36 k-points): 12 s (bands at 96 k-points) and 13 s (bands at 50 k-points) on 16 vCPUs.", "r²SCAN single point with band energies (20 atoms, 36 k-points, bands at 10 k-points): 16 s on 4 vCPUs (Intel Xeon).", "r²SCAN0 single point with band energies (20 atoms, 24 k-points, bands at 4 k-points): 19 s on 16 vCPUs (AMD EPYC).", "Together these used 27 vCPU-minutes."]}}